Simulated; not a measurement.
{"formula": "Na2ZrMo3O12", "space_group": "C2/c", "property": "effective masses", "method": {"name": "r²SCAN without spin–orbit coupling or phonons, as the bare bands' conductivity masses, averaged over each edge's carriers at 300 K", "program": "The DFT code and BoltzTraP2 26.3.1"}, "notes": ["A carrier's mass is the harmonic mean over directions.", "The distance to the next band is the least at one k-point, among the states within 0.1 eV of the edge.", "Coordinates of k are in the reciprocal axes of the conventional cell.", "The remaining notes are on the crystal's structure and ground state.", "A real form can lie above another if it is made at high pressure or temperature. DFT can also misrank two forms, as r²SCAN puts rutile above anatase, and hcp Co above bcc.", "In a wide-gap oxide of Ti, V, Nb, Ta, Mo or W, the gap in r²SCAN is typically 0 to 15% below the measured edge of absorption, by our tests."], "caution": "Some of these results are doubtful; see the notes after them.", "structure": {"cell": {"a": 16.334, "b": 11.291, "c": 5.014, "beta": 103.75}, "sites": [["Na", "8f", 0.1625, 0.12, 0.4069], ["Zr", "4e", 0, 0.3742, 0.25], ["Mo", "4e", 0, 0.8562, 0.25], ["Mo", "8f", 0.1633, 0.3933, 0.8946], ["O", "8f", 0.0492, 0.23, 0.5222], ["O", "8f", 0.0731, 0.4619, 0.624], ["O", "8f", 0.0785, 0.0561, 0.9462], ["O", "8f", 0.103, 0.3092, 0.0869], ["O", "8f", 0.2184, 0.2958, 0.7441], ["O", "8f", 0.2323, 0.4705, 0.1628]], "relaxed_in": "r²SCAN", "starting_structure": "a measured one from the Crystallography Open Database"}, "values": {"electron_mass_mₑ": 4.8, "electron_masses_by_direction_mₑ": {"along c": 2.2, "normal to the bc plane": 9.3, "along b": 20}, "electron_density_of_states_mass_mₑ": 4.5, "effective_density_of_conduction_states_at_300_K_per_cm3": 2.4e+20, "conduction_bottom_at": "Γ", "distance_to_the_next_conduction_band_eV": 0.17, "hole_mass_mₑ": 6.4, "hole_masses_by_direction_mₑ": {"at 4° from c": 4.5, "along b": 6.6, "at 4° from the normal to the bc plane": 10}, "hole_density_of_states_mass_mₑ": 6.9, "effective_density_of_valence_states_at_300_K_per_cm3": 4.6e+20, "valence_top_at": "near k = (1.11, 0, −0.26)", "distance_to_the_next_valence_band_eV": 0.0}, "ground_state": {"method": "r²SCAN", "program": "dft", "energy_above_hull_meV_per_atom": 7, "magnetic_order": "none"}, "notes_on_the_results": {"notes": ["The remaining notes are on the crystal's structure and ground state.", "The crystal lies 7 meV per atom above another structure of this formula, one built by analogy with a form of Na₂ThMo₃O₁₂, in space group C2/c too but with its atoms arranged differently."], "on_the_method": {"known_error": "We have no test on bands as narrow as its electrons' and holes', whose masses depend strongly on the functional, and whose real carriers often hop as small polarons."}}, "run_times": {"this_property": ["r²SCAN single point with band energies, 5 runs (36 atoms, 24 k-points): from 16 s (bands at 42 k-points) to 51 s (bands at 320 k-points) on 16 vCPUs (AMD EPYC), summing to 2.9 min.", "BoltzTraP2, band interpolation and Boltzmann transport (36 atoms, 13 bands, 411 irreducible k-points): 7 s on 4 vCPUs (AMD EPYC).", "Together these used 47 vCPU-minutes."]}}